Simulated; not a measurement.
{"formula": "FeNb2O6", "space_group": "Pbcn", "property": "lattice thermal conductivity", "of": {"temperature_K": 300}, "method": {"name": "harmonic phonons by finite displacements in r²SCAN+U", "program": "Our DFT code for the forces and phonopy 4.13 for the interpolation, with our own scripts for the force constants and sums", "known_error": "In our tests of r²SCAN, 11 of 136 crystals with a measured structure had an imaginary mode, and in 7 crystals whose lowest mode was at 20i to 73i cm⁻¹, VASP's lay within 9 cm⁻¹ of it."}, "notes": ["The remaining notes are on the crystal's structure and ground state.", "In our tests on oxides, the gap in r²SCAN with a U missed measured ones by 0.5 eV on average, and was about as often too wide as too narrow.", "r²SCAN+U can choose the wrong magnetic order, or give one to a crystal that really has none."], "caution": "Some of these results are doubtful; see the notes after them.", "values": {"conductivity_W_per_m_K": null}, "structure": {"cell": {"a": 14.284, "b": 5.765, "c": 5.051}, "sites": [["Fe", "4c", 0, 0.168, 0.25], ["Nb", "8d", 0.1607, 0.3171, 0.7453], ["O", "8d", 0.0807, 0.1155, 0.8985], ["O", "8d", 0.0966, 0.3987, 0.4234], ["O", "8d", 0.2444, 0.3736, 0.0724]], "relaxed_in": "r²SCAN+U (U = 2.5 eV on Fe)", "starting_structure": "a measured one from the Crystallography Open Database"}, "ground_state": {"method": "r²SCAN+U", "program": "our DFT code", "energy_above_hull_meV_per_atom": 0, "magnetic_order": "antiferromagnetic", "kind_of_order_is_decided_in_this_method": false}, "notes_on_the_results": {"notes": ["No conductivity was calculated, since the Boltzmann equation needs every phonon to be real.", "There are imaginary modes at 8 of the 8 wavevectors that were calculated. The lowest calculated mode is 739i cm⁻¹ at Γ. It has 92% of its kinetic energy on O. O moves furthest. So the crystal, as calculated, would distort at 0 K. But the noise in the force constants is put at 0.27 eV/Å², far above the usual. With a Hubbard U that can mean that the slightest shifts rearrange the electrons, so that the forces aren't proportional to them. The size of that frequency then means little.", "With a Hubbard U, so large an imaginary mode, beside unusually noisy force constants, probably means that the electrons' calculated state is itself unstable, or nearly so, to an order of charges or orbitals that its cell or symmetry leaves out. It then doesn't show that the real crystal distorts. So none of its frequencies counts as a value.", "The remaining notes are on the crystal's structure and ground state.", "The magnetic order is undecided, since the lowest states are too close to rank with confidence.", "The gap depends on the order: in r²SCAN+U and on the same k-points, another state, with a net moment of 4.0 μB per formula unit, has a gap that is 0.11 eV narrower."]}, "run_times": {"this_property": ["Our DFT code, r²SCAN+U single point, 127 runs (spin-polarised): from 45 s (36 atoms, 64 k-points) to 34 min (72 atoms, 32 k-points) on 16 vCPUs, summing to 24 h.", "Our DFT code, PBEsol+U single point, 2 runs (36 atoms, 24 k-points, spin-polarised): 26 to 29 s each on 4 vCPUs (AMD EPYC).", "Our DFT code, PBEsol+U single point (36 atoms, 100 k-points, spin-polarised): 35 s on 16 vCPUs (AMD EPYC).", "Our DFT code, PBEsol+U search for the lowest filling of the orbitals (36 atoms, 9 k-points, spin-polarised, light settings): 6.2 min on 4 vCPUs (AMD EPYC).", "Our DFT code, PBEsol+U relaxation (36 atoms, 24 k-points, spin-polarised, 6 steps): 33 s on 16 vCPUs (AMD EPYC).", "Our DFT code, PBEsol+U single point with band energies, 2 runs (36 atoms, 100 k-points, spin-polarised): 35 s (bands at 20 k-points) and 56 s (bands at 59 k-points) on 16 vCPUs (AMD EPYC).", "Our DFT code, PBEsol+U DFPT permittivity and Born charges with their ground state (36 atoms, 40 k-points, 160-point k-mesh for the field's response in a reduced basis, spin-polarised): 17 min on 16 vCPUs (AMD EPYC).", "phonopy, phonon spectrum and thermal properties from given force constants (36 atoms): 9 s on 4 vCPUs (AMD EPYC).", "phonopy, phonon density of states from given force constants (36 atoms): 4 s on 4 vCPUs (AMD EPYC).", "Together these used 386 vCPU-hours."]}}